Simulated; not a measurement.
{"material": "amorphous SiO₂/largely crystalline HfO₂ with an oxide layer of 75% V and 25% W", "family": "dipole layers between amorphous silica and largely crystalline hafnia", "design": {"dopant": "W", "codopant": "V", "share": 75}, "added_cations_1e14_per_cm2": {"V": 5.44, "W": 1.81}, "method": "Learned potentials made this structure. NEP89 quenched the two films, and PET-MAD relaxed them, and then, with every mass set to 25 u, melted the middle of the stack at 5000 K, held it at 3200 K for 4.5 ps, cooled it to 1400 K in 9 ps and then to 100 K, and relaxed it. r²SCAN at 500 eV (PAW, Γ point, dipole correction) then relaxed it for up to 12 steps, towards 0.12 eV/Å. Atoms tagged 0 stayed where the potentials put them, and those tagged 2 moved as one body. The undoped stacks' and crystalline oxides' values were calculated beforehand in the DFT code, with the same PAW files. A threshold shift is the vacuum step of a blank, which is the same stack with a layer of HfO₂, less this stack's.", "check_against_measurements": "This method missed its check: for six elements, differences between mean shifts were 0.32 V off, where 0.25 was allowed and predicting no change gives 0.44. That supports a large change's direction, and not its size. The other quantities are unchecked. No measured shift was compared for V. No measured shift was compared for W.", "limits": "There is no silicon channel, gate metal or fixed charge, and the layer was put at the interface by hand. The potentials have no explicit long-range electrostatics. PET-MAD's energies favour large dipoles more than r²SCAN's do, so it probably exaggerates differences between layers. The slab's free faces can set its gap. The melt's height is fixed by an assumed volume for each oxide, which the added thickness mostly repeats.", "note": "This is one small glass. Its step scatters from glass to glass by 0.6 to 1.2 V, depending on the layer, so only the mean of many is a prediction. A state's shares are as the DFT code divides it among the atoms, and another division would give other shares.", "zero_of_the_shifts": "The blank only adds HfO₂ to HfO₂, which should shift nothing, yet its vacuum step lies 0.26 ± 0.05 V from that of the stack with no layer, for an unknown cause. So the zero of these shifts is unsure by about that much, and those from the blank were mostly more negative than the measured ones. This layer's mean shift is negative from the blank and positive from the stack with no layer, so the calculation doesn't show which way it moves a threshold.", "threshold_shift_of_all_cells_V": {"mean": -0.19, "standard_error": 0.072, "cells": 119, "mean_from_the_stack_with_no_layer": 0.081}, "r2SCAN": {"vacuum_step_hafnia_less_silica_eV": -1.625, "slab_gap_eV": 1.86, "highest_filled_state_shares": {"O": 0.95, "Si": 0.0, "Hf": 0.05, "V": 0.0, "W": 0.0}, "lowest_empty_state_shares": {"O": 0.24, "Si": 0.0, "Hf": 0.03, "V": 0.73, "W": 0.0}, "threshold_shift_V": 0.709, "largest_force_left_eV_per_angstrom": 0.07, "dopants": {"V": {"effective_coordination_number": 4.27, "oxygen_bond_angstrom": 1.764, "share_of_its_oxygens_on_Si": 0.08, "share_of_its_oxygens_on_Hf": 0.72}, "W": {"effective_coordination_number": 4.25, "oxygen_bond_angstrom": 1.818, "share_of_its_oxygens_on_Si": 0.0, "share_of_its_oxygens_on_Hf": 0.33}}, "Si_O_Si_bridges": 47, "oxygens_on_one_Si": 2, "O_O_bonds": 0}, "structure_from_the_learned_potentials": {"cell_angstrom": [10.5, 10.5, 31.0], "elements": "O O O O O O O O O O Si O O Si O Si O Si Si Si O O Si O Si Si O O O O O O O O O Si Si Si Si O O O O Si Si Si Si O O O O O O Si O Si Si Si O Si Si O O O Si O O O O O O O O O Hf O O Hf O O O O Hf Hf O Hf Hf O O O O O O O Hf Hf Hf O O O Hf O O O O Hf O O O O O Hf Hf O O O O Hf O O O Hf Hf O O Hf Hf O O O Hf O Hf O O Hf Hf O Hf O Hf O O O O O V V V O O O O O V V O O O O V O W O O O O O O O O W O", "tags": "11111101011001100110110011000111111010000000110010101101010001010100000021221212222211112112111112211221111222121222221121212211222221111121221111111111111111111111111111111", "positions_angstrom": [[1.86, 5.464, 12.66], [7.362, 8.3, 19.711], [9.362, 10.18, 11.085], [1.371, 0.39, 10.22], [10.176, 4.95, 11.228], [10.413, 3.798, 13.592], [4.453, 9.65, 7.129], [9.146, 1.254, 13.179], [8.537, 1.467, 6.68], [8.608, 6.994, 11.183], [3.479, 5.49, 12.284], [7.376, 3.233, 5.367], [0.946, 4.693, 7.369], [3.805, 2.498, 12.831], [5.574, 10.452, 10.8], [6.876, 3.673, 9.291], [5.668, 2.308, 6.892], [5.634, 0.001, 12.414], [1.581, 1.966, 10.6], [7.638, 4.477, 6.408], [7.61, 4.657, 10.351], [6.951, 2.119, 9.825], [7.037, 1.801, 6.152], [3.736, 7.984, 9.188], [10.415, 2.235, 13.127], [10.394, 10.286, 9.872], [4.227, 7.091, 6.781], [0.634, 2.072, 6.96], [2.06, 8.692, 7.262], [3.358, 5.6, 15.85], [4.18, 4.052, 12.57], [3.737, 5.85, 10.695], [7.179, 10.399, 12.75], [2.886, 2.099, 11.543], [9.764, 6.32, 13.406], [10.15, 5.696, 7.393], [8.624, 7.356, 12.797], [1.544, 3.213, 7.698], [5.978, 0.838, 9.539], [6.539, 0.26, 5.775], [0.088, 8.867, 9.095], [5.784, 6.479, 8.758], [7.687, 3.846, 7.906], [4.573, 2.698, 8.018], [5.538, 7.619, 12.69], [4.717, 6.922, 9.929], [0.469, 8.68, 7.513], [9.09, 5.178, 6.268], [5.656, 7.551, 11.072], [5.279, 3.87, 8.933], [8.623, 9.829, 17.383], [10.352, 9.984, 6.737], [0.347, 2.313, 11.576], [8.751, 10.306, 12.578], [9.738, 0.863, 8.867], [0.23, 5.164, 12.739], [5.798, 6.813, 7.15], [8.954, 5.61, 10.39], [4.536, 1.378, 8.974], [9.944, 0.983, 7.267], [3.575, 8.362, 7.599], [4.612, 7.644, 20.188], [6.461, 5.6, 6.321], [3.176, 2.508, 14.339], [6.073, 9.755, 6.992], [4.995, 1.407, 12.882], [9.519, 5.755, 8.886], [6.605, 8.215, 6.84], [3.15, 3.108, 7.357], [6.627, 10.364, 8.408], [1.504, 2.949, 9.286], [10.481, 7.232, 6.996], [4.676, 1.31, 23.815], [10.122, 5.141, 21.982], [1.174, 8.031, 25.205], [1.171, 9.285, 23.622], [5.672, 8.893, 17.474], [6.423, 5.446, 24.105], [8.184, 1.573, 15.967], [1.176, 6.559, 23.817], [6.422, 4.072, 25.575], [8.17, 9.287, 23.622], [9.923, 5.448, 24.105], [4.676, 2.779, 25.207], [6.673, 2.569, 21.546], [1.198, 3.72, 21.501], [7.552, 8.22, 17.724], [5.015, 0.316, 15.741], [8.173, 6.562, 23.815], [8.208, 6.148, 20.843], [4.455, 5.234, 20.158], [1.177, 4.034, 23.625], [2.708, 0.062, 21.989], [1.524, 7.32, 20.325], [2.954, 1.076, 20.244], [1.246, 9.025, 21.552], [10.15, 6.289, 20.231], [2.925, 1.632, 25.632], [2.923, 4.073, 25.583], [9.904, 8.018, 21.345], [8.182, 4.094, 21.382], [9.919, 1.633, 25.632], [2.925, 6.883, 25.633], [9.236, 4.361, 19.418], [0.856, 1.398, 14.153], [0.356, 3.673, 18.225], [6.823, 4.275, 19.722], [6.423, 9.323, 25.58], [8.174, 1.315, 23.806], [4.674, 6.562, 23.813], [1.31, 2.328, 19.73], [9.921, 0.197, 24.106], [4.82, 3.682, 21.439], [6.422, 6.881, 25.632], [9.923, 6.883, 25.631], [4.68, 9.286, 23.62], [4.671, 4.034, 23.624], [2.923, 0.197, 24.105], [4.652, 2.212, 19.994], [4.697, 10.117, 20.446], [1.173, 1.31, 23.822], [6.291, 1.027, 20.263], [4.675, 8.031, 25.205], [10.017, 10.39, 22.0], [2.924, 9.324, 25.574], [8.174, 2.781, 25.201], [6.307, 6.378, 20.235], [6.439, 10.324, 22.02], [8.174, 4.039, 23.619], [6.428, 1.63, 25.63], [8.173, 8.031, 25.206], [9.922, 4.075, 25.576], [6.426, 0.194, 24.104], [2.774, 5.417, 21.91], [6.719, 1.16, 18.304], [10.113, 1.058, 20.249], [8.159, 9.093, 21.476], [6.844, 6.244, 18.144], [1.174, 2.783, 25.209], [2.958, 2.737, 21.694], [2.924, 5.445, 24.11], [9.918, 9.324, 25.577], [6.309, 5.129, 22.016], [3.236, 8.338, 16.418], [8.26, 0.239, 20.235], [9.621, 7.153, 18.37], [1.994, 1.754, 15.406], [9.891, 6.484, 16.776], [8.239, 1.034, 17.445], [8.532, 7.218, 16.107], [6.851, 3.656, 17.167], [9.237, 4.779, 17.034], [1.065, 5.36, 17.326], [0.778, 7.316, 16.043], [7.623, 4.626, 18.121], [3.162, 6.578, 20.542], [3.599, 0.316, 18.327], [3.084, 6.563, 18.524], [3.196, 8.02, 21.906], [2.473, 0.296, 15.978], [4.857, 8.878, 21.678], [7.039, 7.262, 13.27], [4.204, 9.879, 16.91], [6.28, 7.888, 21.911], [1.153, 4.835, 19.826], [9.855, 2.654, 21.455], [4.344, 6.595, 13.13], [5.015, 9.131, 13.045], [9.574, 1.899, 18.375], [1.361, 2.699, 16.684], [1.187, 10.266, 19.958], [2.454, 6.641, 16.844], [9.157, 8.845, 13.192]]}, "structure_after_r2SCAN": {"cell_angstrom": [10.5, 10.5, 31.0], "elements": "O O O O O O O O O O Si O O Si O Si O Si Si Si O O Si O Si Si O O O O O O O O O Si Si Si Si O O O O Si Si Si Si O O O O O O Si O Si Si Si O Si Si O O O Si O O O O O O O O O Hf O O Hf O O O O Hf Hf O Hf Hf O O O O O O O Hf Hf Hf O O O Hf O O O O Hf O O O O O Hf Hf O O O O Hf O O O Hf Hf O O Hf Hf O O O Hf O Hf O O Hf Hf O Hf O Hf O O O O O V V V O O O O O V V O O O O V O W O O O O O O O O W O", "tags": "11111101011001100110110011000111111010000000110010101101010001010100000021221212222211112112111112211221111222121222221121212211222221111121221111111111111111111111111111111", "positions_angstrom": [[1.92, 5.394, 12.636], [8.194, 8.639, 19.641], [9.516, 10.18, 11.128], [1.442, 0.404, 10.152], [10.19, 4.868, 11.231], [10.508, 3.754, 13.633], [4.453, 9.65, 7.129], [9.398, 1.112, 13.333], [8.537, 1.467, 6.68], [8.666, 6.958, 11.174], [3.529, 5.504, 12.231], [7.376, 3.233, 5.367], [0.946, 4.693, 7.369], [3.984, 2.554, 12.688], [5.614, 10.418, 10.789], [6.876, 3.673, 9.291], [5.668, 2.308, 6.892], [5.765, 0.011, 12.389], [1.667, 1.96, 10.588], [7.638, 4.477, 6.408], [7.621, 4.643, 10.357], [6.946, 2.12, 9.828], [7.037, 1.801, 6.152], [3.736, 7.984, 9.188], [10.603, 2.17, 13.256], [10.453, 10.299, 9.851], [4.227, 7.091, 6.781], [0.634, 2.072, 6.96], [2.06, 8.692, 7.262], [4.279, 5.882, 15.873], [4.339, 4.104, 12.414], [3.731, 5.887, 10.655], [7.323, 10.499, 12.674], [3.034, 2.116, 11.445], [9.833, 6.271, 13.385], [10.15, 5.696, 7.393], [8.679, 7.295, 12.782], [1.544, 3.213, 7.698], [5.978, 0.838, 9.539], [6.539, 0.26, 5.775], [0.088, 8.867, 9.095], [5.784, 6.479, 8.758], [7.687, 3.846, 7.906], [4.573, 2.698, 8.018], [5.601, 7.61, 12.68], [4.733, 6.944, 9.919], [0.469, 8.68, 7.513], [9.09, 5.178, 6.268], [5.684, 7.562, 11.062], [5.279, 3.87, 8.933], [9.452, 10.133, 17.28], [10.352, 9.984, 6.737], [0.529, 2.241, 11.696], [8.888, 10.272, 12.604], [9.738, 0.863, 8.867], [0.283, 5.093, 12.727], [5.798, 6.813, 7.15], [8.983, 5.564, 10.39], [4.536, 1.378, 8.974], [9.944, 0.983, 7.267], [3.575, 8.362, 7.599], [5.476, 7.94, 20.121], [6.461, 5.6, 6.321], [3.391, 2.651, 14.209], [6.073, 9.755, 6.992], [5.136, 1.437, 12.812], [9.519, 5.755, 8.886], [6.605, 8.215, 6.84], [3.15, 3.108, 7.357], [6.627, 10.364, 8.408], [1.504, 2.949, 9.286], [10.481, 7.232, 6.996], [5.581, 1.587, 23.767], [11.003, 5.448, 21.933], [2.079, 8.308, 25.157], [2.076, 9.562, 23.574], [6.477, 9.286, 17.369], [7.327, 5.723, 24.056], [9.092, 2.0, 15.989], [2.081, 6.836, 23.769], [7.327, 4.349, 25.527], [9.075, 9.564, 23.574], [10.828, 5.725, 24.057], [5.58, 3.056, 25.158], [7.609, 2.854, 21.476], [2.087, 4.031, 21.457], [8.323, 8.565, 17.655], [5.667, 0.629, 15.597], [9.078, 6.839, 23.766], [9.078, 6.491, 20.802], [5.343, 5.524, 20.146], [2.082, 4.31, 23.577], [3.672, 0.334, 21.931], [2.395, 7.633, 20.289], [3.84, 1.396, 20.19], [2.146, 9.324, 21.505], [11.02, 6.615, 20.184], [3.83, 1.909, 25.584], [3.828, 4.35, 25.535], [10.789, 8.336, 21.289], [9.082, 4.405, 21.342], [10.824, 1.91, 25.584], [3.83, 7.16, 25.584], [10.083, 4.681, 19.38], [1.109, 1.433, 14.316], [1.182, 3.98, 18.216], [7.684, 4.586, 19.676], [7.328, 9.6, 25.532], [9.079, 1.592, 23.758], [5.578, 6.838, 23.765], [2.183, 2.635, 19.712], [10.826, 0.474, 24.057], [5.746, 3.959, 21.389], [7.327, 7.158, 25.584], [10.828, 7.16, 25.583], [5.584, 9.563, 23.572], [5.576, 4.311, 23.576], [3.828, 0.474, 24.057], [5.567, 2.485, 19.964], [5.6, 10.39, 20.341], [2.077, 1.587, 23.774], [7.202, 1.31, 20.213], [5.58, 8.308, 25.156], [10.935, 10.688, 21.964], [3.829, 9.601, 25.526], [9.078, 3.058, 25.153], [7.178, 6.686, 20.195], [7.306, 10.607, 21.965], [9.078, 4.316, 23.571], [7.333, 1.907, 25.581], [9.078, 8.308, 25.158], [10.827, 4.352, 25.528], [7.331, 0.471, 24.056], [3.624, 5.737, 21.859], [7.603, 1.498, 18.256], [11.005, 1.352, 20.244], [9.03, 9.355, 21.421], [7.68, 6.584, 18.116], [2.078, 3.06, 25.161], [3.862, 3.056, 21.628], [3.829, 5.722, 24.061], [10.823, 9.601, 25.529], [7.216, 5.408, 21.972], [4.029, 8.598, 16.435], [9.158, 0.505, 20.2], [10.507, 7.461, 18.335], [2.409, 1.842, 15.389], [10.711, 6.799, 16.735], [9.124, 1.346, 17.424], [9.342, 7.524, 16.086], [7.635, 4.036, 17.11], [10.068, 5.094, 17.002], [1.932, 5.598, 17.261], [1.612, 7.563, 15.991], [8.447, 4.96, 18.071], [4.037, 6.868, 20.483], [4.418, 0.69, 18.24], [3.93, 6.802, 18.523], [4.087, 8.301, 21.865], [3.107, 0.46, 15.952], [5.723, 9.2, 21.617], [7.091, 7.189, 13.251], [4.943, 10.202, 16.827], [7.14, 8.19, 21.856], [2.008, 5.146, 19.785], [10.741, 2.962, 21.416], [4.358, 6.628, 13.093], [5.186, 9.148, 13.076], [10.412, 2.185, 18.405], [2.006, 2.87, 16.68], [2.093, 10.575, 19.927], [3.302, 6.878, 16.832], [9.184, 8.784, 13.2]]}, "run_times": ["melt and quench of 2 cells with the learned potential PET-MAD, 64 runs (173 atoms): 3,516 to 6,441 s each on 4 vCPUs (AMD EPYC).", "r²SCAN relaxation, 128 runs (173 atoms): 107 to 1,546 s each on 16 vCPUs (AMD EPYC, Intel Xeon).", "HSE06 single point, 4 runs (173 atoms): 647 to 3,188 s each on 16 vCPUs (AMD EPYC, Intel Xeon)."]}